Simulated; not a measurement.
{"formula": "C9H13N3O4", "space_group": "P-1", "property": "Bader charges", "method": {"name": "r²SCAN+rVV10, with Bader's analysis of the density", "program": "our DFT code", "known_error": "In our tests on over 100 crystals, our DFT code's and VASP's mean charges of an element differed by 0.01 e in the median, and by about 0.3 e at most, in perchlorates, where our DFT code's match a calculation with all the electrons."}, "notes": ["Sites are numbered by element in the order of the structure's list, and are given only where an element's atoms differ by 0.05 e or more.", "A Bader charge is not an oxidation state: in a salt it's usually smaller, and in an alloy it also counts how the atoms share the space.", "Our own script averages the atoms' charges, and gives any maximum of the density on a bond between two like atoms of a non-metal or metalloid to those atoms.", "The remaining notes are on the crystal's structure and ground state.", "In a crystal of molecules, the gap in r²SCAN+rVV10 was typically 35 to 45% narrower than by G₀W₀ in our tests."], "caution": "The crystal's structure or ground state is in some doubt; see the notes after the results.", "values": {"mean_charges_e": {"C": 0.68, "H": 0.23, "O": -1.26, "N": -1.35}, "charges_of_unlike_sites_e": {"C1": 0.58, "C2": 0.04, "C3": -0.07, "C4": -0.03, "C5": 1.72, "C6": -0.03, "C7": 0.48, "C8": 1.67, "C9": 1.72, "H1": 0.05, "H2": 0.08, "H3": 0.11, "H4": 0.08, "H5": 0.14, "H6": 0.12, "H7": 0.05, "H8": 0.65, "H9": 0.09, "H10": 0.53, "H11": 0.06, "H12": 0.51, "H13": 0.56, "N1": -1.31, "N2": -1.38, "N3": -1.37}, "mean_basin_volumes_Å3": {"C": 7.7, "H": 4.8, "O": 16.8, "N": 14.8}}, "structure": {"cell": {"a": 3.818, "b": 9.772, "c": 13.571, "alpha": 85.68, "beta": 84.97, "gamma": 82.84}, "sites": [["C", "2i", 0.0381, 0.2117, 0.3643], ["C", "2i", 0.0387, 0.7837, 0.7347], ["C", "2i", 0.0701, 0.6163, 0.1032], ["C", "2i", 0.0567, 0.103, 0.1026], ["C", "2i", 0.1197, 0.2801, 0.8264], ["C", "2i", 0.1001, 0.6728, 0.5717], ["C", "2i", 0.1102, 0.1096, 0.2088], ["C", "2i", 0.2852, 0.4897, 0.1471], ["C", "2i", 0.3797, 0.0025, 0.3497], ["H", "2i", 0.1221, 0.3748, 0.4508], ["H", "2i", -0.0265, 0.0033, 0.0897], ["H", "2i", 0.1116, 0.4133, 0.947], ["H", "2i", 0.1403, 0.8128, 0.9198], ["H", "2i", 0.2083, 0.6987, 0.7674], ["H", "2i", 0.2603, 0.6711, 0.055], ["H", "2i", 0.2407, 0.7127, 0.504], ["H", "2i", 0.219, 0.5836, 0.265], ["H", "2i", 0.3026, 0.1142, 0.0566], ["H", "2i", 0.284, 0.1773, 0.6571], ["H", "2i", 0.2725, 0.5943, 0.6113], ["H", "2i", 0.3525, 0.1018, 0.54], ["H", "2i", 0.4447, 0.922, 0.2097], ["O", "2i", 0.0364, 0.2891, 0.7371], ["O", "2i", 0.3446, 0.1889, 0.8611], ["O", "2i", 0.3593, 0.4937, 0.2405], ["O", "2i", 0.3966, 0.391, 0.0991], ["N", "2i", 0.2413, 0.1059, 0.406], ["N", "2i", 0.3167, 0.004, 0.2525], ["N", "2i", 0.4165, 0.1042, 0.6118]], "relaxed_in": "r²SCAN+rVV10", "starting_structure": "a measured one from the Crystallography Open Database"}, "ground_state": {"method": "r²SCAN+rVV10", "program": "our DFT code", "energy_above_hull_meV_per_atom": 128, "magnetic_order": "none"}, "notes_on_the_results": {"notes": ["The basins leave out 3% of the cell, where the density is under 0.001 electrons per bohr³.", "The remaining notes are on the crystal's structure and ground state.", "Its volume ends 8% smaller and its cell's a ends 7% shorter than in the measured structure from which it began. The calculation leaves out thermal and zero-point expansion."]}, "run_times": {"this_property": ["Our DFT code, r²SCAN+rVV10 single point with Bader charges (58 atoms, 80 k-points): 49 s on 16 vCPUs (Intel Xeon)."]}}